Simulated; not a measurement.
{"series": "HCN* → CN* + H* on CoAl(110)", "what_changes": "the layer that covers the face", "about": "These values are gathered from the members' own records, and the series may have further members that aren't given here. A pair of members is compared in the methods that have both. The methods disagree on it if two put it in opposite orders, each by more than any stated margin, and it's otherwise too close to tell if one is within that margin. Signs are counted likewise. A percentage is null where the mean size is within the margin. Agreement between methods doesn't show that they're right.", "quantities": [{"quantity": "the top above the free molecule, in eV", "methods_and_checks": ["Plane-wave PAW DFT. rev-vdW-DF2 made the structures and vibrations, from starts that learned potentials proposed, and r²SCAN+rVV10, optB88-vdW and RPBE are single points on those structures. optB88-vdW is close kin to rev-vdW-DF2, so their agreement shows little. RPBE has no dispersion, so it binds large fragments too weakly, to the slab and to each other. A star marks what is adsorbed. Energies are electronic, with no zero-point energy unless they say so. PET-MAD ran with D3 dispersion. A covered cell keeps its whole layer, and no barrier to getting through that is counted. Against 15 barriers of small molecules on Ru, Rh, Ir and NiAl, derived from measurements (three are those of functionals that match molecular beams, one of them RPBE), the mean absolute error was 0.41 eV (46% of the mean size) in rev-vdW-DF2, 0.50 (55%) in r²SCAN+rVV10, 0.35 (39%) in optB88-vdW and 0.16 (18%) in RPBE. On average rev-vdW-DF2 put the 7 from the gas 0.56 eV (77%) too low, the 5 splittings on the surface 0.29 eV (31%) too low and the 3 recombinations 0.28 eV (22%) too high. In rev-vdW-DF2, 29 differences between them of over 0.2 eV (0.87 on average) were 58% off, and 86% had the right sign. So rev-vdW-DF2 missed our pass mark (0.2 eV and 25%, with differences under 50% off and 85% right in sign). RPBE met it. Trends between faces are barely tested. No measured case had a halogen, a precursor or a large ligand, or was on Mo or a silicide. That check is of clean faces. Among spectators only two values were checked, water's binding among O on Ru and CO's barrier to burning among O on Rh (with 0.44 of a layer, against the measured 0.5), and the mean absolute error was 0.18 eV (20% of the mean size) in rev-vdW-DF2, 0.33 (37%) in r²SCAN+rVV10, 0.18 (21%) in optB88-vdW and 0.27 (30%) in RPBE. These are too few for a pass."], "members": [{"member": "none", "rev-vdW-DF2": -1.32, "r²SCAN+rVV10": -1.63, "optB88-vdW": -1.16, "RPBE": -0.59}, {"member": "Al*, 13 in the cell, or 14.3 a nm²", "rev-vdW-DF2": -0.22, "r²SCAN+rVV10": -0.27, "optB88-vdW": -0.26, "RPBE": 0.31}], "agreement": {"margin": 0.05, "all methods but RPBE": {"on_each_member's_sign": {"agree": 2, "disagree": 0}, "on_each_pair's_order": {"agree": 1, "disagree": 0}}, "all methods": {"on_each_member's_sign": {"agree": 1, "disagree": 1}, "on_each_pair's_order": {"agree": 1, "disagree": 0}}, "r²SCAN+rVV10 against rev-vdW-DF2": {"on_each_member's_sign": {"agree": 2, "disagree": 0}, "on_each_pair's_order": {"agree": 1, "disagree": 0}, "mean_difference": -0.18, "mean_absolute_difference_as_percent_of_the_mean_size": 23.4, "mean_absolute_difference_in_changes_between_members_as_percent_of_their_mean_size": 23.6}, "optB88-vdW against rev-vdW-DF2": {"on_each_member's_sign": {"agree": 2, "disagree": 0}, "on_each_pair's_order": {"agree": 1, "disagree": 0}, "mean_difference": 0.06, "mean_absolute_difference_as_percent_of_the_mean_size": 13.0, "mean_absolute_difference_in_changes_between_members_as_percent_of_their_mean_size": 18.2}, "RPBE against rev-vdW-DF2": {"on_each_member's_sign": {"agree": 1, "disagree": 1}, "on_each_pair's_order": {"agree": 1, "disagree": 0}, "mean_difference": 0.63, "mean_absolute_difference_as_percent_of_the_mean_size": 81.8, "mean_absolute_difference_in_changes_between_members_as_percent_of_their_mean_size": 18.2}}}]}